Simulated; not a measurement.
{"formula": "EuPd2Pt3", "space_group": "P6/mmm", "property": "magnetic ground state among collinear orders", "method": {"name": "r²SCAN", "program": "dft", "known_error": "On compounds whose moments are Eu's in our tests, it told rightly whether a magnet has a net moment or is an antiferromagnet in 40 of 65, gave a net moment to 25 of the 51 antiferromagnets, and gave moments to all 6 that have no magnetic order. Its competing phases and elements may have used any of our builds. Put on one zero, their energies agreed within 0.13 meV per atom in nine of ten, but about one magnetic run in fifty ended in another state."}, "notes": ["The moments are spins alone, and a site's is that within a sphere whose radius is about 0.4 of its atom's shortest bond.", "The values with spin–orbit coupling rest on a further run, with no atom moved and the spins started along c. All the others leave it out.", "r²SCAN puts Eu's filled 4f levels too high, which narrows the gap of a compound of divalent Eu or closes it, and its volume can be 5% too small. It also binds trivalent Eu too weakly, by about 0.6 eV for each Eu atom beyond its usual error, in our test against measurement.", "r²SCAN can choose the wrong magnetic order in a metal."], "caution": "Some of these results are doubtful; see the notes after them.", "values": {"magnetic_order": "antiferromagnetic", "kind_of_order_is_decided_in_this_method": false, "net_moment_μB_per_formula_unit": 0.0, "site_moments_μB": {"Eu": [6.65, -6.65]}, "with_spin_orbit": {"sizes_of_spin_moments_μB": {"Eu": 6.62}}, "without_it_on_the_same_k_points": {"sizes_of_spin_moments_μB": {"Eu": 6.66}}, "list_of_orders": [{"order": "parallel spins", "energy_meV_per_magnetic_atom": 0}, {"order": "the ground state's order (spins opposed in all of the Eu–Eu pairs at 4.42 Å and 2/3 at 5.35 Å)", "energy_meV_per_magnetic_atom": 1.3}, {"order": "spins opposed in none of the Eu–Eu pairs at 4.42 Å and 2/3 at 5.35 Å", "energy_meV_per_magnetic_atom": 1.5}, {"order": "spins opposed in all of the Eu–Eu pairs at 4.42 Å and none at 5.35 Å", "energy_meV_per_magnetic_atom": 2.3}]}, "structure": {"cell": {"a": 5.352, "c": 4.419}, "sites": [["Eu", "1a", 0, 0, 0], ["Pd", "2c", "1/3", "2/3", 0], ["Pt", "3g", 0.5, 0, 0.5]], "relaxed_in": "r²SCAN", "starting_structure": "a calculated one from the Open Quantum Materials Database"}, "ground_state": {"method": "r²SCAN", "program": "dft", "energy_above_hull_meV_per_atom": 0}, "notes_on_the_results": {"notes": ["By their coarse meshes of k-points, the list's energies can be several meV off.", "The magnetic order is undecided, since the lowest states are too close to rank with confidence. One of them has a net moment of 6.6 μB per formula unit, and the values are for another. Spins are opposed in all of the Eu–Eu pairs at 4.42 Å and in 2/3 at 5.35 Å. The spins form alternating (101) layers, 3.2 Å apart.", "This is the lowest state found from four collinear starts. The list's distances and energies, per Eu, are from rougher runs with fewer k-points, on the structure relaxed from parallel spins. With the full k-points, and relaxed only where that promised a gain, this state lies 2.2 meV per Eu below parallel spins. Relaxing this order promised next to no gain, so its structure is the one to which the parallel start relaxed."]}}